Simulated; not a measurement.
{"formula": "Na3YTi2Te6", "space_group": "C2/m", "property": "band gap", "method": {"name": "HSE06, without phonons or spin–orbit coupling", "program": "dft", "known_error": "In our tests on 44 magnetic insulators of 3d metals, HSE06 missed the measured gap, mostly an edge of absorption, by 0.7 eV on average, and was usually too wide."}, "notes": ["The least direct gap is taken within one spin.", "Spin–orbit coupling, which is left out, may narrow this gap.", "In our tests on 257 tellurides, it took 0.2 eV off the gap in the median, and up to 0.6.", "HSE06 can hold up moments and open a false gap in a compound that is really a metal, as many with one d electron or a mixed valence are.", "HSE06 with spin–orbit coupling isn't set up here for magnets.", "Coordinates of k are in the reciprocal axes of the conventional cell.", "The remaining notes are on the crystal's structure and ground state.", "r²SCAN+rVV10 can give a metal moments that are too large, or that the real one lacks, and can choose the wrong order."], "caution": "The crystal's structure or ground state is in some doubt; see the notes after the results.", "values": {"band_gap_eV": 0.82, "gap_type": "indirect", "valence_top_at": "Γ", "conduction_bottom_at": "zone-boundary point k = (0, 1, 0)", "least_direct_gap_eV": 0.99, "least_direct_gap_at": "zone-boundary point k = (0, 1, 0)", "band_gap_with_spin_orbit_eV": null}, "structure": {"cell": {"a": 7.286, "b": 12.56, "c": 7.813, "beta": 108.26}, "sites": [["Na", "2a", 0, 0, 0], ["Na", "4g", 0, 0.341, 0], ["Y", "2d", 0, 0.5, 0.5], ["Ti", "4h", 0, 0.1681, 0.5], ["Te", "4i", 0.2216, 0, 0.7211], ["Te", "8j", 0.2503, 0.1769, 0.2772]], "relaxed_in": "r²SCAN+rVV10", "starting_structure": "a calculated one from the Alexandria database"}, "ground_state": {"method": "r²SCAN+rVV10", "program": "dft", "energy_above_hull_meV_per_atom": 27, "band_gap_eV": 0.0, "band_gap_with_spin_orbit_eV": 0.0, "magnetic_order": "ferromagnetic", "kind_of_order_is_decided_in_this_method": false}, "notes_on_the_results": {"notes": ["Both edges belong to the majority spin.", "The structure was relaxed as a metal's, since r²SCAN+rVV10 leaves it no gap.", "The remaining notes are on the crystal's structure and ground state.", "The magnetic order is undecided, since the lowest states are too close to rank with confidence.", "The gap depends on the order: in r²SCAN+rVV10 and on the same k-points, another state, with opposed spins and no net moment, has a gap of 0.45 eV.", "The ground state's bands, in r²SCAN+rVV10, touch or overlap only slightly, and that functional can close a real gap."]}, "run_times": {"this_property": ["HSE06 single point with band energies, 2 runs (12 atoms, 45 k-points, spin-polarised): 1.8 min (bands at 5 k-points) and 2.1 min (bands at 12 k-points) on 16 vCPUs (Intel Xeon).", "HSE06 single point with band energies (12 atoms, 45 k-points, bands at 12 k-points, spin-polarised): 3.0 min on 32 vCPUs (Intel Xeon).", "PBEsol+U single point, 2 runs (12 atoms, 8 k-points, spin-polarised): 14 to 15 s each on 4 vCPUs (Intel Xeon).", "PBEsol+U search for the lowest filling of the orbitals (12 atoms, 8 k-points, spin-polarised, light settings): 6.0 min on 4 vCPUs (Intel Xeon).", "Together these used 3.1 vCPU-hours."]}}